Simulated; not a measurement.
{"formula": "K2LaYS4", "space_group": "P2/m", "property": "relaxed structure and formation energy", "method": {"name": "r²SCAN+rVV10", "program": "dft"}, "notes": ["A learned potential took the relaxation's first steps, and DFT finished it. No distortion of lower symmetry was looked for, except any that an order of spins or orbitals brings, so the crystal may be unstable against one.", "The hull is built from a list of measured and predicted phases of these elements, in the same method. Most of those were relaxed by a learned potential and then loosely by DFT, which in a few left the potential's cell as it was.", "In our tests the cohesive energies of 22 transition metals missed by 0.4 eV per atom on average, and a compound carries its elements' errors in proportion.", "A label such as K1 counts that element's sites, in the structure's order.", "The formation energy is relative to bcc K, double hcp La, hcp Y (ferromagnetic in r²SCAN+rVV10, unlike the real metal; the moments lower that metal by about 40 meV per Y atom) and orthorhombic S₈.", "Our list of phases has no other structure of this formula, so none was compared.", "The gap in r²SCAN+rVV10 is typically 20 to 30% too narrow, by our tests."], "values": {"formation_energy_eV_per_atom": -2.194, "energy_above_hull_meV_per_atom": 11, "cohesive_energy_eV_per_atom": 5.03, "band_gap_eV": 2.74, "gap_is_direct": false, "least_direct_gap_eV": 2.76, "density_g_per_cm3": 3.33, "volume_Å3_per_atom": 27.1, "magnetic_order": "none", "dimensions_of_bonding": 3, "is_polar": false, "nearest_neighbours_Å": {"Y–S": 2.77, "La–S": 2.88, "K–S": 3.15}, "neighbours": {"K1": "6 S (4 at 3.24 and 2 at 3.25 Å) [KS₆ octahedron, angles 80 to 100°]", "K2": "6 S (2 at 3.15 and 4 at 3.16 Å) [KS₆ octahedron, angles 79 to 101°]", "La": "6 S (4 at 2.88 and 2 at 2.89 Å) [LaS₆ octahedron, angles 84 to 96°]", "Y": "6 S (2 at 2.77 and 4 at 2.79 Å) [YS₆ octahedron, angles 84 to 96°]", "S1": "1 Y at 2.77 Å, 2 La at 2.88 Å and 3 K (2 at 3.16 and 1 at 3.25 Å)", "S2": "2 Y at 2.79 Å, 1 La at 2.89 Å and 3 K (1 at 3.15 and 2 at 3.24 Å)"}, "lowest_mixture_of_other_formulas": [{"formula": "KLaS2", "space_group": "R-3m", "share_of_atoms": 0.5, "formation_energy_eV_per_atom": -2.205, "structure_is_from": "the Materials Project"}, {"formula": "KYS2", "space_group": "R-3m", "share_of_atoms": 0.5, "formation_energy_eV_per_atom": -2.206, "structure_is_from": "the Materials Project"}], "energy_above_that_mixture_meV_per_atom": 11}, "structure": {"cell": {"a": 7.192, "b": 4.148, "c": 7.65, "beta": 108.21}, "sites": [["K", "1a", 0, 0, 0], ["K", "1e", 0.5, 0.5, 0], ["La", "1f", 0, 0.5, 0.5], ["Y", "1g", 0.5, 0, 0.5], ["S", "2m", 0.2485, 0, 0.7102], ["S", "2n", 0.2752, 0.5, 0.2941]], "relaxed_in": "r²SCAN+rVV10", "before_relaxation": {"source": "a calculated one from the Alexandria database", "space_group": "P2/m", "cell": {"a": 7.234, "b": 4.176, "c": 7.76, "beta": 108.04}, "sites": [["K", "1a", 0, 0, 0], ["K", "1e", 0.5, 0.5, 0], ["La", "1f", 0, 0.5, 0.5], ["Y", "1g", 0.5, 0, 0.5], ["S", "2m", 0.2465, 0, 0.7066], ["S", "2n", 0.2755, 0.5, 0.297]]}}, "notes_on_the_results": {"notes": ["Through its 6 S, La shares edges with 2 La and 4 Y. Through its 6 S, Y shares edges with 4 La and 2 Y. That count leaves out K.", "No moments survive from a start with parallel spins.", "The band gap is indirect, from Γ to the zone-boundary point k = (0.5, 0.5, −0.5). The least direct gap lies at Γ. Here k is in the reciprocal axes of the conventional cell."], "on_the_method": {"known_error": "On compounds with a large volume per atom in our tests, it missed measured formation enthalpies by 0.06 eV per atom and volumes by 1.7% on average. Its competing phases and elements may have used any of our builds. Put on one zero, their energies agreed within 0.13 meV per atom in nine of ten, but about one magnetic run in fifty ended in another state."}}, "run_times": {"relaxation_and_ground_state": ["The learned potential PET-MAD, first guess at the structure, which DFT may not use (8 atoms): 14 s on 4 vCPUs (AMD EPYC).", "r²SCAN+rVV10 single point, 2 runs (8 atoms): 16 s (48 k-points, spin-polarised) and 16 s (168 k-points) on 4 vCPUs (Intel Xeon).", "r²SCAN+rVV10 relaxation (8 atoms, 48 k-points, 5 steps): 17 s on 4 vCPUs (Intel Xeon).", "r²SCAN+rVV10 single point with band energies (8 atoms, 48 k-points, bands at 111 k-points): 9 s on 16 vCPUs (Intel Xeon).", "r²SCAN+rVV10 single point with band energies (8 atoms, 48 k-points, bands at 21 k-points): 9 s on 4 vCPUs (Intel Xeon).", "Together these used 7.2 vCPU-minutes."]}}